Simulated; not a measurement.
{"series": "A free film of non-polar orthorhombic (Pbcn) Hf0.5Zr0.5O2 with (001) faces, 6 layers of cations thick, at its crystal's own lattice, with n × (H2O taken up) on each face of the cell", "what_changes": "the number n", "about": "These values are gathered from the members' own records, and the series may have further members that aren't given here. A pair of members is compared in the methods that have both. The methods disagree on it if two put it in opposite orders, each by more than any stated margin, and it's otherwise too close to tell if one is within that margin. Signs are counted likewise. A percentage is null where the mean size is within the margin. Agreement between methods doesn't show that they're right.", "quantities": [{"quantity": "the mean surface energy of its two faces, against free H2O at 0 K, in J/m²", "methods_and_checks": ["Single points, in VASP unless another code is named, on r²SCAN+rVV10 structures that the learned potential PET-MAD searched, at 0 K with static nuclei. One-shot HSE06 is HSE06's energy and levels on r²SCAN+rVV10's orbitals, without self-consistency. r²SCAN+rVV10's adsorption energies of water, with no vibrations, against 10 heats measured on oxides' powders: 39% off on average (our mark is 25%), and 10 are too large in size; the changes between them are 59% off (mark 50%), and 26 of 33 go the right way. This missed our marks. r²SCAN+rVV10's adsorption energies of water and ammonia, with no vibrations, against 6 from thermal desorption off single faces of TiO2 and MgO: 24% off on average (our mark is 25%), and 5 are too large in size; the changes between them are 40% off (mark 50%), and 6 of 6 go the right way. This met our marks. r²SCAN+rVV10's surface energies with water, against 7 measured on powders: 62% off on average (our mark is 25%), and 0 are too large in size; the changes between them are 92% off (mark 50%), and 13 of 17 go the right way. This missed our marks. A search with twice the effort, from another seed, found a lower form, by over 0.02 J/m², in 3 of 34 films with an ending or moved ions that keep their phase. The largest gain was 0.09 J/m², or 8% of their mean surface energy. The records give the forms so found, but a film with no such start may have missed as much."], "members": [{"member": "n = 1", "r²SCAN+rVV10": 0.84, "r²SCAN": 0.697, "PBEsol": 0.62, "LDA": 0.615, "one-shot HSE06": 0.662, "HSE06": 0.658}, {"member": "n = 2", "r²SCAN+rVV10": -0.211, "r²SCAN": -0.244, "PBEsol": -0.308, "LDA": -0.595, "one-shot HSE06": -0.136, "HSE06": -0.142}], "agreement": {"margin": 0.02, "all methods": {"on_each_member's_sign": {"agree": 2, "disagree": 0}, "on_each_pair's_order": {"agree": 1, "disagree": 0}}, "r²SCAN against r²SCAN+rVV10": {"on_each_member's_sign": {"agree": 2, "disagree": 0}, "on_each_pair's_order": {"agree": 1, "disagree": 0}, "mean_difference": -0.088, "mean_absolute_difference_as_percent_of_the_mean_size": 16.7, "mean_absolute_difference_in_changes_between_members_as_percent_of_their_mean_size": 10.5}, "PBEsol against r²SCAN+rVV10": {"on_each_member's_sign": {"agree": 2, "disagree": 0}, "on_each_pair's_order": {"agree": 1, "disagree": 0}, "mean_difference": -0.158, "mean_absolute_difference_as_percent_of_the_mean_size": 30.2, "mean_absolute_difference_in_changes_between_members_as_percent_of_their_mean_size": 11.7}, "LDA against r²SCAN+rVV10": {"on_each_member's_sign": {"agree": 2, "disagree": 0}, "on_each_pair's_order": {"agree": 1, "disagree": 0}, "mean_difference": -0.304, "mean_absolute_difference_as_percent_of_the_mean_size": 57.9, "mean_absolute_difference_in_changes_between_members_as_percent_of_their_mean_size": 15.1}, "one-shot HSE06 against r²SCAN+rVV10": {"on_each_member's_sign": {"agree": 2, "disagree": 0}, "on_each_pair's_order": {"agree": 1, "disagree": 0}, "mean_difference": -0.0515, "mean_absolute_difference_as_percent_of_the_mean_size": 24.1, "mean_absolute_difference_in_changes_between_members_as_percent_of_their_mean_size": 24.1}, "HSE06 against r²SCAN+rVV10": {"on_each_member's_sign": {"agree": 2, "disagree": 0}, "on_each_pair's_order": {"agree": 1, "disagree": 0}, "mean_difference": -0.0565, "mean_absolute_difference_as_percent_of_the_mean_size": 23.9, "mean_absolute_difference_in_changes_between_members_as_percent_of_their_mean_size": 23.9}}}, {"quantity": "the film's energy over the compound's usual crystal, against free H2O at 0 K, in meV per cation", "methods_and_checks": ["Single points, in VASP unless another code is named, on r²SCAN+rVV10 structures that the learned potential PET-MAD searched, at 0 K with static nuclei. One-shot HSE06 is HSE06's energy and levels on r²SCAN+rVV10's orbitals, without self-consistency. r²SCAN+rVV10's adsorption energies of water, with no vibrations, against 10 heats measured on oxides' powders: 39% off on average (our mark is 25%), and 10 are too large in size; the changes between them are 59% off (mark 50%), and 26 of 33 go the right way. This missed our marks. r²SCAN+rVV10's adsorption energies of water and ammonia, with no vibrations, against 6 from thermal desorption off single faces of TiO2 and MgO: 24% off on average (our mark is 25%), and 5 are too large in size; the changes between them are 40% off (mark 50%), and 6 of 6 go the right way. This met our marks. r²SCAN+rVV10's surface energies with water, against 7 measured on powders: 62% off on average (our mark is 25%), and 0 are too large in size; the changes between them are 92% off (mark 50%), and 13 of 17 go the right way. This missed our marks. A search with twice the effort, from another seed, found a lower form, by over 0.02 J/m², in 3 of 34 films with an ending or moved ions that keep their phase. The largest gain was 0.09 J/m², or 8% of their mean surface energy. The records give the forms so found, but a film with no such start may have missed as much."], "members": [{"member": "n = 1", "r²SCAN+rVV10": 378.0, "r²SCAN": 311.8, "PBEsol": 328.3, "LDA": 374.7, "one-shot HSE06": 276.7, "HSE06": 277.5}, {"member": "n = 2", "r²SCAN+rVV10": 70.0, "r²SCAN": 36.0, "PBEsol": 56.4, "LDA": 19.7, "one-shot HSE06": 42.6, "HSE06": 42.8}], "agreement": {"margin": 3.0, "all methods": {"on_each_member's_sign": {"agree": 2, "disagree": 0}, "on_each_pair's_order": {"agree": 1, "disagree": 0}}, "r²SCAN against r²SCAN+rVV10": {"on_each_member's_sign": {"agree": 2, "disagree": 0}, "on_each_pair's_order": {"agree": 1, "disagree": 0}, "mean_difference": -50.1, "mean_absolute_difference_as_percent_of_the_mean_size": 22.4, "mean_absolute_difference_in_changes_between_members_as_percent_of_their_mean_size": 10.5}, "PBEsol against r²SCAN+rVV10": {"on_each_member's_sign": {"agree": 2, "disagree": 0}, "on_each_pair's_order": {"agree": 1, "disagree": 0}, "mean_difference": -31.6, "mean_absolute_difference_as_percent_of_the_mean_size": 14.1, "mean_absolute_difference_in_changes_between_members_as_percent_of_their_mean_size": 11.7}, "LDA against r²SCAN+rVV10": {"on_each_member's_sign": {"agree": 2, "disagree": 0}, "on_each_pair's_order": {"agree": 1, "disagree": 0}, "mean_difference": -26.8, "mean_absolute_difference_as_percent_of_the_mean_size": 12.0, "mean_absolute_difference_in_changes_between_members_as_percent_of_their_mean_size": 15.3}, "one-shot HSE06 against r²SCAN+rVV10": {"on_each_member's_sign": {"agree": 2, "disagree": 0}, "on_each_pair's_order": {"agree": 1, "disagree": 0}, "mean_difference": -64.4, "mean_absolute_difference_as_percent_of_the_mean_size": 28.7, "mean_absolute_difference_in_changes_between_members_as_percent_of_their_mean_size": 24.0}, "HSE06 against r²SCAN+rVV10": {"on_each_member's_sign": {"agree": 2, "disagree": 0}, "on_each_pair's_order": {"agree": 1, "disagree": 0}, "mean_difference": -63.9, "mean_absolute_difference_as_percent_of_the_mean_size": 28.5, "mean_absolute_difference_in_changes_between_members_as_percent_of_their_mean_size": 23.8}}}, {"quantity": "the film's gap, in eV", "methods_and_checks": ["Single points, in VASP unless another code is named, on r²SCAN+rVV10 structures that the learned potential PET-MAD searched, at 0 K with static nuclei. One-shot HSE06 is HSE06's energy and levels on r²SCAN+rVV10's orbitals, without self-consistency. The crystals' ionisation energies in HSE06, one-shot or self-consistent, against 9 from photoemission on oxides and GaN: 7% off on average (our mark is 10%), and 3 are too large in size; the changes between them are 71% off (mark 50%), and 24 of 27 go the right way. This missed our marks. A search with twice the effort, from another seed, found a lower form, by over 0.02 J/m², in 3 of 34 films with an ending or moved ions that keep their phase. The largest gain was 0.09 J/m², or 8% of their mean surface energy. The records give the forms so found, but a film with no such start may have missed as much. With hydrogen on the faces, the levels depend on which of several nearly tied arrangements is lowest. In 33 of our first 94 watered films with several forms, those within 0.1 eV of each other differed by over 0.5 eV in the vacuum's step, and by up to 1.9 eV, or 30% of an ionisation energy. One-shot gaps are wider than self-consistent ones by 10% in TiO2, 32% in CeO2, and within 5% of them in our other compounds that had both."], "members": [{"member": "n = 1", "r²SCAN+rVV10": 4.67, "one-shot HSE06": 5.89, "HSE06": 5.79}, {"member": "n = 2", "r²SCAN+rVV10": 4.97, "one-shot HSE06": 6.21, "HSE06": 6.11}], "agreement": {"margin": 0.05, "all methods": {"on_each_member's_sign": {"agree": 2, "disagree": 0}, "on_each_pair's_order": {"agree": 1, "disagree": 0}}, "one-shot HSE06 against r²SCAN+rVV10": {"on_each_member's_sign": {"agree": 2, "disagree": 0}, "on_each_pair's_order": {"agree": 1, "disagree": 0}, "mean_difference": 1.23, "mean_absolute_difference_as_percent_of_the_mean_size": 25.5, "mean_absolute_difference_in_changes_between_members_as_percent_of_their_mean_size": 6.7}, "HSE06 against r²SCAN+rVV10": {"on_each_member's_sign": {"agree": 2, "disagree": 0}, "on_each_pair's_order": {"agree": 1, "disagree": 0}, "mean_difference": 1.13, "mean_absolute_difference_as_percent_of_the_mean_size": 23.4, "mean_absolute_difference_in_changes_between_members_as_percent_of_their_mean_size": 6.7}}}, {"quantity": "the crystal's ionisation energy through the film's faces, as their mean, in eV", "methods_and_checks": ["Single points, in VASP unless another code is named, on r²SCAN+rVV10 structures that the learned potential PET-MAD searched, at 0 K with static nuclei. One-shot HSE06 is HSE06's energy and levels on r²SCAN+rVV10's orbitals, without self-consistency. The crystals' ionisation energies in HSE06, one-shot or self-consistent, against 9 from photoemission on oxides and GaN: 7% off on average (our mark is 10%), and 3 are too large in size; the changes between them are 71% off (mark 50%), and 24 of 27 go the right way. This missed our marks. A search with twice the effort, from another seed, found a lower form, by over 0.02 J/m², in 3 of 34 films with an ending or moved ions that keep their phase. The largest gain was 0.09 J/m², or 8% of their mean surface energy. The records give the forms so found, but a film with no such start may have missed as much. With hydrogen on the faces, the levels depend on which of several nearly tied arrangements is lowest. In 33 of our first 94 watered films with several forms, those within 0.1 eV of each other differed by over 0.5 eV in the vacuum's step, and by up to 1.9 eV, or 30% of an ionisation energy. One-shot gaps are wider than self-consistent ones by 10% in TiO2, 32% in CeO2, and within 5% of them in our other compounds that had both."], "members": [{"member": "n = 1", "r²SCAN+rVV10": 6.63, "one-shot HSE06": 7.38, "HSE06": 7.4}, {"member": "n = 2", "r²SCAN+rVV10": 7.02, "one-shot HSE06": 7.78, "HSE06": 7.81}], "agreement": {"margin": 0.05, "all methods": {"on_each_member's_sign": {"agree": 2, "disagree": 0}, "on_each_pair's_order": {"agree": 1, "disagree": 0}}, "one-shot HSE06 against r²SCAN+rVV10": {"on_each_member's_sign": {"agree": 2, "disagree": 0}, "on_each_pair's_order": {"agree": 1, "disagree": 0}, "mean_difference": 0.755, "mean_absolute_difference_as_percent_of_the_mean_size": 11.1, "mean_absolute_difference_in_changes_between_members_as_percent_of_their_mean_size": 2.6}, "HSE06 against r²SCAN+rVV10": {"on_each_member's_sign": {"agree": 2, "disagree": 0}, "on_each_pair's_order": {"agree": 1, "disagree": 0}, "mean_difference": 0.78, "mean_absolute_difference_as_percent_of_the_mean_size": 11.4, "mean_absolute_difference_in_changes_between_members_as_percent_of_their_mean_size": 5.1}}}, {"quantity": "the energy of the change from the bare film, against free H2O at 0 K, in eV for each (H2O taken up)", "methods_and_checks": ["Single points, in VASP unless another code is named, on r²SCAN+rVV10 structures that the learned potential PET-MAD searched, at 0 K with static nuclei. One-shot HSE06 is HSE06's energy and levels on r²SCAN+rVV10's orbitals, without self-consistency. r²SCAN+rVV10's adsorption energies of water, with no vibrations, against 10 heats measured on oxides' powders: 39% off on average (our mark is 25%), and 10 are too large in size; the changes between them are 59% off (mark 50%), and 26 of 33 go the right way. This missed our marks. r²SCAN+rVV10's adsorption energies of water and ammonia, with no vibrations, against 6 from thermal desorption off single faces of TiO2 and MgO: 24% off on average (our mark is 25%), and 5 are too large in size; the changes between them are 40% off (mark 50%), and 6 of 6 go the right way. This met our marks. r²SCAN+rVV10's surface energies with water, against 7 measured on powders: 62% off on average (our mark is 25%), and 0 are too large in size; the changes between them are 92% off (mark 50%), and 13 of 17 go the right way. This missed our marks. A search with twice the effort, from another seed, found a lower form, by over 0.02 J/m², in 3 of 34 films with an ending or moved ions that keep their phase. The largest gain was 0.09 J/m², or 8% of their mean surface energy. The records give the forms so found, but a film with no such start may have missed as much."], "members": [{"member": "n = 1", "r²SCAN+rVV10": -1.928, "r²SCAN": -1.794, "PBEsol": -1.716, "LDA": -2.088, "one-shot HSE06": -1.623, "HSE06": -1.623}, {"member": "n = 2", "r²SCAN+rVV10": -1.888, "r²SCAN": -1.725, "PBEsol": -1.674, "LDA": -2.109, "one-shot HSE06": -1.514, "HSE06": -1.516}], "agreement": {"margin": 0.03, "all methods": {"on_each_member's_sign": {"agree": 2, "disagree": 0}, "on_each_pair's_order": {"agree": 0, "disagree": 0, "too_close_to_tell": 1}}, "r²SCAN against r²SCAN+rVV10": {"on_each_member's_sign": {"agree": 2, "disagree": 0}, "on_each_pair's_order": {"agree": 1, "disagree": 0}, "mean_difference": 0.148, "mean_absolute_difference_as_percent_of_the_mean_size": 7.8, "mean_absolute_difference_in_changes_between_members_as_percent_of_their_mean_size": 72.5}, "PBEsol against r²SCAN+rVV10": {"on_each_member's_sign": {"agree": 2, "disagree": 0}, "on_each_pair's_order": {"agree": 1, "disagree": 0}, "mean_difference": 0.213, "mean_absolute_difference_as_percent_of_the_mean_size": 11.2, "mean_absolute_difference_in_changes_between_members_as_percent_of_their_mean_size": 5.0}, "LDA against r²SCAN+rVV10": {"on_each_member's_sign": {"agree": 2, "disagree": 0}, "on_each_pair's_order": {"agree": 0, "disagree": 0, "too_close_to_tell": 1}, "mean_difference": -0.191, "mean_absolute_difference_as_percent_of_the_mean_size": 10.0, "mean_absolute_difference_in_changes_between_members_as_percent_of_their_mean_size": 152.5}, "one-shot HSE06 against r²SCAN+rVV10": {"on_each_member's_sign": {"agree": 2, "disagree": 0}, "on_each_pair's_order": {"agree": 1, "disagree": 0}, "mean_difference": 0.339, "mean_absolute_difference_as_percent_of_the_mean_size": 17.8, "mean_absolute_difference_in_changes_between_members_as_percent_of_their_mean_size": 172.5}, "HSE06 against r²SCAN+rVV10": {"on_each_member's_sign": {"agree": 2, "disagree": 0}, "on_each_pair's_order": {"agree": 1, "disagree": 0}, "mean_difference": 0.338, "mean_absolute_difference_as_percent_of_the_mean_size": 17.7, "mean_absolute_difference_in_changes_between_members_as_percent_of_their_mean_size": 167.5}}}, {"quantity": "the mean surface stress, in N/m", "methods_and_checks": ["Single points, in VASP unless another code is named, on r²SCAN+rVV10 structures that the learned potential PET-MAD searched, at 0 K with static nuclei. One-shot HSE06 is HSE06's energy and levels on r²SCAN+rVV10's orbitals, without self-consistency. It hasn't been checked against measurements. A search with twice the effort, from another seed, found a lower form, by over 0.02 J/m², in 3 of 34 films with an ending or moved ions that keep their phase. The largest gain was 0.09 J/m², or 8% of their mean surface energy. The records give the forms so found, but a film with no such start may have missed as much."], "members": [{"member": "n = 1", "r²SCAN+rVV10": -0.03}, {"member": "n = 2", "r²SCAN+rVV10": 0.11}]}]}